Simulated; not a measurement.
{"formula": "Zr4SiC3", "space_group": "P6_3/mmc", "property": "surface energy and work function", "of": {"face": "(0 0 0 1)", "terminations": ["Zr, with C at 1.20 Å beneath it as cut", "Si, with Zr at 2.09 Å beneath it as cut"]}, "method": {"name": "r²SCAN on a slab", "program": "dft", "known_error": "In our r²SCAN tests, work functions were 0.2 eV too low on average and up to 0.7 (37 faces of 16 crystals), and five elements' mean surface energies within 21% of measurement; compounds' are untested."}, "notes": ["The surface stress is rough: in our test on one face of a metal, it went from 0.8 to 1.9 N/m with the mesh and the thickness.", "The cut breaks 30.9 Zr–Si (2.85 Å) bonds per nm², for the two new faces together.", "The slab's two sides differ, so its energy and stress are their means, and any pair of numbers is in the order of the terminations.", "The slab is bare and stoichiometric. A learned potential (PET-OMat) chose its cut and starting positions, from which r²SCAN relaxed it, with its middle held. A reconstruction may have been missed, and no other thickness was tried."], "caution": "Some of these results are doubtful; see the notes after them.", "values": {"mean_surface_energy_J_per_m2": 2.24, "work_function_eV": [4.58, 5.03], "mean_tensile_surface_stress_averaged_over_directions_N_per_m": -0.6, "outer_atoms_move_out_from_slab_middle_A": [{"Zr": -0.05}, {"Si": 0.05}]}, "structure": {"cell": {"a": 3.348, "c": 24.207}, "sites": [["Zr", "4e", 0, 0, 0.1638], ["Zr", "4f", "1/3", "2/3", 0.0545], ["Si", "2c", "1/3", "2/3", 0.25], ["C", "2a", 0, 0, 0], ["C", "4f", "1/3", "2/3", 0.6143]], "relaxed_in": "r²SCAN", "starting_structure": "a calculated one from the Open Quantum Materials Database", "slab": {"atoms": 32, "thickness_A": 24.2, "surface_cell": {"a": 3.35, "b": 5.8, "gamma": 90.0}}}, "ground_state": {"method": "r²SCAN", "program": "dft", "energy_above_hull_meV_per_atom": 54, "magnetic_order": "none"}, "notes_on_the_results": {"notes": ["Relaxing forms new Si–Si bonds of 2.30 Å, and doubles the face's cell.", "It moves Si atoms by up to 1.3 Å, so the values are of a face that has rearranged, and may no longer end as it was cut."]}, "run_times": {"this_property": ["The learned potential PET-OMat, first guess at the structure, which DFT may not use (16 atoms): 13 s on 4 vCPUs (AMD EPYC).", "The learned potential PET-OMat, screening and relaxations of candidate slabs, 4 runs: from 50 s (at most 112 atoms, 1 face) to 3.8 min (at most 200 atoms, 4 faces) on 16 vCPUs (AMD EPYC), summing to 9.2 min.", "r²SCAN relaxation in a fixed cell, 2 runs (cell with vacuum): 72 s (32 atoms, 77 k-points, 7 steps) and 98 s (64 atoms, 22 k-points, 6 steps) on 16 vCPUs.", "r²SCAN relaxation in a fixed cell (64 atoms, 22 k-points, cell with vacuum, 7 steps): 7 s on one H100 GPU.", "r²SCAN single point, 4 runs: from 39 s (16 atoms, 1,173 k-points) to 76 s (32 atoms, 170 k-points, cell with vacuum) on 16 vCPUs (AMD EPYC), summing to 3.7 min.", "r²SCAN single point, 2 runs: 4 s (32 atoms, 510 k-points) and 6 s (64 atoms, 51 k-points, cell with vacuum) on one H100 GPU.", "Together these used 4.2 vCPU-hours and 17 s of an H100.", "These runs were for 3 cuts of its faces together."]}}